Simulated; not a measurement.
{"formula": "Cu3PSe2S2", "space_group": "Pmn2_1", "property": "point defect", "of": {"defect": "Er on Cu's site", "site": ["Cu", "2a", 0, 0.1721, 0]}, "method": {"name": "r²SCAN supercell at one k-point, searched from several starting structures in PBEsol, corrected for its size, and set against HSE06's band edges, with the 4f electrons of Er held in the core, as many as Er³⁺ has", "program": "VASP 6.6.1, with our DFT code for the band edges and the permittivity, and pydefect 0.10.1 for the correction", "known_error": "This sort of defect wasn't checked systematically, but donors' levels deeper than 0.1 eV were 0.4 eV from measured ones on average, and anion vacancies' 0.6 eV; any level at which the 4f shell of Er gains or loses an electron is missing, and so is any charge that needs one; formation energies were 0.5 eV off for Schottky and Frenkel pairs, nearly all in halides, and a like calculation of neutral oxygen vacancies was 0.8 eV off."}, "notes": ["The remaining notes are on the crystal's structure and ground state.", "r²SCAN puts Cu's and Ag's filled d levels too high, so such a compound's gap is typically 0.6 to 1.1 eV too narrow, and can close."], "caution": "Some of these results are doubtful; see the notes after them.", "values": {"host_band_gap_eV": 1.57, "stable_charges": [2, 1, 0], "further_charges_may_be_stable": true, "transition_levels": [{"charges": "+2/+1", "above_valence_band_eV": 0.64, "below_conduction_band_eV": 0.93}, {"charges": "+1/0", "above_valence_band_eV": 0.79, "below_conduction_band_eV": 0.79}], "formation_energy_with_fermi_level_at_valence_band_top_eV": {"+2": 1.45, "+1": 2.09, "0": 2.87}, "formation_energy_with_fermi_level_in_mid_gap_eV": 2.87, "growth_for_these_energies": {"favours_the_defect": "most", "chemical_potentials_from_elements_at_0_K_eV": {"Er": -5.23, "Cu": -0.25}, "in_equilibrium_with": ["the phases into which the crystal would decompose, in its place", "solid Cu₃PS₄ from the Materials Project", "solid Cu₃PSe₃S from our own calculations", "solid CuP₂ from the Materials Project", "solid Er₂S₃ (structure by analogy)", "solid CuP₂Se from OQMD"]}, "unpaired_electrons_outside_4f_shells": {"+2": 0, "+1": 1, "0": 0}, "capture_of_a_carrier": {"charge_before": 1, "captures": "electron", "zero_phonon_line_eV": 0.79, "relaxation_energy_eV": 0.26, "mean_phonon_energy_meV": 21, "huang_rhys_factor": 11.9, "classical_barrier_to_nonradiative_capture_eV": 0.28, "emission_peak_if_radiative_eV": 0.53, "emission_width_at_300_K_eV": 0.28}}, "structure": {"cell": {"a": 7.371, "b": 6.509, "c": 6.238}, "sites": [["Cu", "2a", 0, 0.1721, 0], ["Cu", "4b", 0.2476, 0.3406, 0.4621], ["P", "2a", 0, 0.8188, 0.492], ["Se", "2a", 0, 0.1435, 0.6127], ["Se", "2a", 0, 0.8241, 0.1311], ["S", "4b", 0.2348, 0.6623, 0.6016]], "relaxed_in": "r²SCAN", "starting_structure": "a calculated one from the Materials Project"}, "ground_state": {"method": "r²SCAN", "program": "our DFT code", "energy_above_hull_meV_per_atom": 19, "magnetic_order": "none"}, "notes_on_the_results": {"notes": ["Charges from +2 to 0 were calculated, in a supercell of 64 atoms whose images lie 11.6 Å apart. There, at one mean-value k-point, away from Γ, VASP relaxed ten defect structures with PBEsol, and then, with r²SCAN, the best at each charge that the defect held. A relaxation stops, often at its first step in the second functional, once it is predicted to gain under 4 meV more in the first or 8 meV in the second, and that gain is counted. One that runs out of steps may have up to 50 meV left. The size correction (after Kumagai and Oba) uses a static permittivity of 11.4 to 11.8 by axis. Of two sites it is on the one that is lowest at a charge of +2, by 0.43 eV in PBEsol. Its other charges were started only there, and on another site its levels may differ.", "Aligned by the mean electrostatic potential, HSE06's valence-band top lies 0.56 eV below r²SCAN's, and its conduction-band bottom 0.20 eV above r²SCAN's, whose gap is 0.81 eV with the supercell's settings. Unless it is said below, a deep level stays put while those edges move, so its depth changes by that edge's shift.", "At a charge of +2, it has 2 S at 2.60 Å and 3 Se at 2.72 to 3.02 Å, where Cu had 2 S at 2.32 Å and 2 Se at 2.42 Å, and lies 0.6 Å off the site. At a charge of +1, with one unpaired electron and 68% of the atoms' spin on one P, one Se, two S and one Er, it has 2 S at 2.62 Å, 3 Se at 2.70 to 2.99 Å and 2 Cu at 3.15 Å, where Cu had 2 S at 2.32 Å and 2 Se at 2.42 Å, and lies 0.7 Å off the site. At a charge of 0, it has 2 S at 2.64 Å, 3 Se at 2.70 to 3.07 Å and 2 Cu at 3.15 Å, where Cu had 2 S at 2.32 Å and 2 Se at 2.42 Å, and lies 0.8 Å off the site.", "These energies put the crystal 19 meV per atom above its competing phases of other formulas, which is within the functional's error, so it is taken as level with them, which narrows the chemical potentials' range or fixes them.", "At a charge of +1 the defect can capture an electron from the conduction-band bottom, which frees 0.79 eV. The atoms then move, by 4.0 amu^½ Å in mass-weighted distance, and give 0.26 eV to phonons, so the emission peaks at 0.53 eV. By the forces that set off that motion, the phonons' mean energy is 21 meV, and so the Huang–Rhys factor is 12. That makes the band 0.17 eV wide at half its height in the cold, and 0.28 eV at 300 K. The two states' parabolas cross 0.28 eV up, which is the classical barrier to capture without light. Any error in HSE06's gap passes into these energies. Stiff modes rule the phonons' mean energy, so the Huang–Rhys factor is a lower bound. This isn't the light of a transition within Er's own d or f shells, which wasn't calculated. In our tests in GaN, this method's emission peaks were 0.15 to 0.9 eV too low.", "The 4f electrons of Er are held in the core, so any band edge, level or trapping that they would bring is left out. No run was made at a negative charge, since the search stops where PBEsol shows no level of the defect's own for more electrons, so such a state isn't ruled out.", "The supercell's shape and volume were held, and the strain around this Er reaches its images, so the formation energies may be too high or too low.", "The charge +1 is stable by only 0.07 eV, which is within this method's error, so it may not be stable at all. Only the nearest neighbours are listed, so longer bonds may be left out."]}, "run_times": {"this_property": ["Our DFT code, r²SCAN single point (16 atoms, 36 k-points): 16 s on 4 vCPUs (Intel Xeon Platinum 8488C).", "Our DFT code, HSE06 single point with band energies (16 atoms, 54 k-points, bands at 3 k-points): 4.8 min on 16 vCPUs (Intel Xeon).", "Our DFT code, r²SCAN single point with band energies (16 atoms, 64 k-points, bands at 4 k-points): 5 s on 16 vCPUs (AMD EPYC).", "Our DFT code, r²SCAN DFPT Γ-point phonons, permittivity and Born charges with their ground state (16 atoms, 96 k-points, 504-point k-mesh for the density and further k-points of its own for the field's response): 4.5 min on 16 vCPUs (AMD EPYC).", "pydefect, finite-size charge corrections, 9 runs: 2 to 5 s each on 4 vCPUs, summing to 23 s.", "Its runs, timed or not, include those on the perfect crystal, and any on an element, but not those behind its hull of competing phases."]}}